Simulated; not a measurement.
{"property": "energy of a planar fault in a random alloy", "host": "Ag", "host_structure": "fcc", "alloy": "Ag(1−x)Au(x) at x = 0.25", "fault": "intrinsic stacking fault on (1 1 1)", "series": ["The intrinsic stacking fault on (1 1 1) in fcc Ag(1−x)Au(x)"], "definition": "The energy is the excess over the same cell before it slips, for each unit of area. It's the mean over six planes, each slipped in turn, with no atoms changing places, and so with no segregation. The alloy is taken as random, in the host's structure, and needn't be stable so.", "method": "r²SCAN, with plane waves and PAW, in a leaning periodic cell of 72 atoms with no vacuum, and one fault in its 14 Å. The cell is a special quasirandom one of our own making, with as many guests in each plane, annealed so that their pairs, and the changes in those on slipping, are near a random alloy's. Its volume and atoms were relaxed. After each slip the atoms and the cell's height relaxed again. The plane waves faded out smoothly about a cutoff of 420 eV, with Gaussian smearing of 0.2 eV, and energies are taken to zero width. It was relaxed on 3×3×2 k-points, and its energy is on 6×6×4. The DFT code's search for lower electronic states ran on each final structure, on the coarser mesh, and included magnetic ones. PBEsol and RPBE repeated every slip as single points on r²SCAN's structures, at 330 and 330 eV. The structures were scaled by 0.988 for PBEsol and 1.026 for RPBE, which brings the pure host to that functional's own volume. There is no spin–orbit coupling, and no vibration or temperature. r²SCAN took 3 such cells, from different seeds, and the energy is their mean. The other methods took the first alone, and add r²SCAN's change from that to the mean. The details below are the first's.", "known_errors": "The changes from the pure host missed their check against six measured alloys, of Cu, Ag, Ni and Ge. All fell, as measured, but five fell too far, and the median error was 91% (19 mJ/m²). In Cu that can take the energy below zero, where the measured ones stay positive. The one semiconductor was GeSi, whose measured change is within its own error. Real alloys needn't be random. Denser k-meshes moved three metallic alloys' energies by about 2 mJ/m² or less, which is up to a third of a small one. Six pure metals in this short cell were within 3 mJ/m² of their own records, which is 16% for Ag. Dilute cells from different seeds can be alike, and then understate the error. ", "fault_energy_mJ_per_m2": {"r2SCAN": 21.7, "PBEsol": 26.8, "RPBE": 16.8}, "agreement": "The methods agree on the sign. They span 10, or 46% of their mean size.", "by_cell_r2SCAN_mJ_per_m2": [20.8, 22.6, 21.7], "by_slip_mJ_per_m2": {"r2SCAN": [19.6, 27.1, 22.0, 21.1, 7.0, 28.1], "PBEsol": [25.4, 30.7, 26.7, 25.8, 15.4, 31.4], "RPBE": [15.1, 20.7, 16.5, 16.2, 5.5, 21.2]}, "standard_deviation_of_single_slips_r2SCAN_mJ_per_m2": 7.6, "at_the_fault_r2SCAN": {"on_the_coarser_mesh_mJ_per_m2": 58.9, "expansion_along_the_normal_ang": 0.03, "bonds_across_a_plane": {"Ag–Ag": {"count": 20.3, "mean_ang": 2.915}, "Ag–Au": {"count": 13.3, "mean_ang": 2.915}, "Au–Au": {"count": 2.3, "mean_ang": 2.929}}}, "before_the_slip_r2SCAN": {"a_ang": 4.108, "a_over_the_host's": 1.0008, "bonds_in_the_cell": {"Ag–Ag": {"count": 242.0, "mean_ang": 2.904}, "Ag–Au": {"count": 164.0, "mean_ang": 2.904}, "Au–Au": {"count": 26.0, "mean_ang": 2.916}}, "mean_bader_charges_e": {"Au": -0.27, "Ag": 0.09}, "cell_ang": [[8.715, -5.032, 0.0], [0.0, 10.063, 0.0], [0.0, 0.0, 14.231]], "atoms_ang": ["Au 1.452 0.840 1.184", "Ag 2.914 3.351 1.187", "Au 4.365 0.819 1.197", "Au 5.806 3.353 1.179", "Ag 7.269 0.830 1.191", "Ag -0.013 8.395 1.185", "Ag 1.452 5.881 1.186", "Ag 2.892 -1.672 1.179", "Ag 4.350 5.871 1.184", "Ag 5.816 -1.688 1.191", "Ag 7.257 -4.190 1.184", "Ag 0.014 3.355 1.184", "Ag 2.905 1.673 3.560", "Ag 4.357 4.196 3.559", "Ag 5.813 1.667 3.556", "Au 7.272 4.188 3.566", "Ag -0.005 6.708 3.558", "Ag 1.443 -0.835 3.559", "Au 2.886 6.706 3.548", "Ag 4.354 -0.846 3.562", "Au 5.815 -3.338 3.549", "Ag 7.277 -0.839 3.555", "Ag 0.008 1.687 3.557", "Ag 1.454 4.199 3.559", "Ag 0.010 -0.003 5.930", "Ag 1.451 2.519 5.927", "Ag 2.905 0.000 5.927", "Au 4.359 2.511 5.920", "Ag 5.808 0.010 5.935", "Ag 7.268 2.509 5.932", "Ag -0.013 5.030 5.930", "Ag 1.451 7.535 5.929", "Ag 2.903 5.026 5.934", "Au 4.347 -2.502 5.939", "Au 5.821 5.037 5.935", "Ag 7.262 -2.502 5.925", "Au 1.450 0.824 8.292", "Au 2.889 3.368 8.303", "Ag 4.355 0.849 8.306", "Ag 5.818 3.357 8.298", "Ag 7.263 0.844 8.308", "Ag 0.008 8.373 8.302", "Ag 1.442 5.861 8.299", "Ag 2.912 -1.683 8.298", "Ag 4.359 5.873 8.297", "Ag 5.807 -1.666 8.306", "Au 7.269 -4.187 8.303", "Ag -0.015 3.356 8.303", "Au 2.902 1.675 10.681", "Au 4.359 4.203 10.678", "Ag 5.811 1.682 10.671", "Ag 7.263 4.183 10.678", "Ag 0.004 6.713 10.670", "Au 1.464 -0.862 10.682", "Ag 2.917 6.711 10.668", "Ag 4.365 -0.839 10.675", "Ag 5.812 -3.361 10.669", "Ag 7.257 -0.832 10.672", "Ag -0.012 1.667 10.671", "Ag 1.443 4.200 10.673", "Ag -0.004 -0.001 13.045", "Au 1.439 2.524 13.040", "Ag 2.911 0.000 13.045", "Ag 4.360 2.514 13.043", "Au 5.814 -0.016 13.045", "Ag 7.267 2.509 13.048", "Au 0.008 5.045 13.046", "Ag 1.454 7.552 13.047", "Ag 2.903 5.042 13.050", "Ag 4.364 -2.522 13.051", "Ag 5.806 5.029 13.047", "Ag 7.258 -2.523 13.040"]}, "run_times": ["r²SCAN relaxation of the perfect crystal, in the DFT code (1 atoms): 11 s on 8 vCPUs (AMD EPYC).", "r²SCAN relaxation and single point of the perfect alloy, in the DFT code, 3 runs (72 atoms): 1,283 to 2,652 s each on 16 vCPUs (AMD EPYC 9755, Intel Xeon).", "r²SCAN relaxation and single point of the alloy, slipped on one plane, in the DFT code, 18 runs (72 atoms): 465 to 2,501 s each on 16 vCPUs (AMD EPYC, AMD EPYC 9755, Intel Xeon).", "PBEsol search for the perfect crystal's volume, in the DFT code (1 atoms): 5 s on 8 vCPUs (AMD EPYC).", "PBEsol single points on r²SCAN's structures, in the DFT code, 7 runs (72 atoms): 203 to 664 s each on 16 vCPUs (AMD EPYC, Intel Xeon, Intel Xeon 6975P-C).", "RPBE search for the perfect crystal's volume, in the DFT code (1 atoms): 6 s on 8 vCPUs (AMD EPYC).", "RPBE single points on r²SCAN's structures, in the DFT code, 7 runs (72 atoms): 221 to 553 s each on 16 vCPUs (AMD EPYC, AMD EPYC 9755, Intel Xeon)."]}